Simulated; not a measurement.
{"formula": "AgAu2PS4", "space_group": "I222", "property": "band gap", "method": {"name": "HSE06, without phonons or spin–orbit coupling, but for the values that name the coupling", "program": "dft", "known_error": "In our tests on 80 compounds of Cu or Ag, HSE06 missed the measured gap by 0.35 eV on average, and was usually too narrow."}, "notes": ["HSE06's band edges were sought on its k-mesh, at points where the ground state's bands lie at or near their edges, and where its own levels pointed to a narrower gap. So a place that symmetry doesn't fix is usually taken from those bands, and is only rough.", "The change that spin–orbit coupling makes to the gap is from HSE06 made self-consistent with it.", "Coordinates of k are in the reciprocal axes of the conventional cell."], "structure": {"cell": {"a": 6.026, "b": 6.352, "c": 8.967}, "sites": [["Ag", "2a", 0, 0, 0], ["Au", "4h", 0.5, 0.2561, 0], ["P", "2d", 0, 0.5, 0], ["S", "8k", 0.1847, 0.3118, 0.8558]], "relaxed_in": "r²SCAN+rVV10", "starting_structure": "a calculated one from the Alexandria database"}, "values": {"band_gap_eV": 2.01, "gap_type": "indirect", "valence_top_at": "zone-boundary point k = (0, 0, 1)", "conduction_bottom_at": "Γ", "least_direct_gap_eV": 2.2, "least_direct_gap_at": "near k = (0.13, 0, 1)", "band_gap_with_spin_orbit_eV": 1.9, "least_direct_gap_with_spin_orbit_eV": 2.05}, "ground_state": {"method": "r²SCAN+rVV10", "program": "dft", "energy_above_hull_meV_per_atom": 40, "band_gap_eV": 1.44, "band_gap_with_spin_orbit_eV": 1.3, "magnetic_order": "none"}, "run_times": {"this_property": ["HSE06 single point with band energies, 2 runs (8 atoms): 18 s (3×3×3 k-mesh, bands at 4 k-points) and 41 s (108 k-points, bands at 5 k-points) on 16 vCPUs (AMD EPYC).", "HSE06+SOC single point with band energies (8 atoms, 3×3×3 k-mesh, bands at 4 k-points): 2.0 min on 16 vCPUs (AMD EPYC).", "Together these used 48 vCPU-minutes."]}}